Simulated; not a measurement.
{"formula": "Ta3Br7", "space_group": "Cmce", "property": "orbital make-up of the electronic states", "method": {"name": "r²SCAN+rVV10, with Löwdin's projections of the states", "program": "our DFT code", "known_error": "In our tests on 61 crystals, our DFT code and VASP agreed within 0.05 eV on a centre and 1 point on a share nine times in ten, but another choice of orbitals often changes a share by 10 to 60% of itself, and typically moves a centre by 0.1 eV, or by 0.3 for an early metal's d and 0.7 for a metal's p."}, "notes": ["Our DFT code projects the states on free atoms' orbitals, made orthogonal by Löwdin's method, and our own script averages over energy, so counts and shares are approximate.", "A shell's centre is the mean energy of the middle 80% of its filled states, over all its element's atoms, and its marks are the means around their 10% and 90% points. Its count includes its share of the bonds, so a formally empty shell has one too.", "Energies are from the valence-band top, and states are counted down to −17 eV. A shell may have gaps between its marks, so its centre is a mean and needn't be a level. Weight in a distant band can pull a mark far out, and the centre too.", "The shares of the highest filled and the lowest empty state are means over any states that are degenerate with them. Those within 0.3 eV can differ, since a flatter band nearby can outweigh that state.", "The rest of the states lies in shells that aren't named, such as most elements' outer s, or in no orbital, as between the atoms. Most metals' empty p shells aren't projected on, so their neighbours' counts and shares take in part of that weight.", "These states are calculated without spin–orbit coupling, which would split Br 4p and Ta 5d.", "The remaining notes are on the crystal's structure and ground state.", "The gap of a halide in r²SCAN+rVV10 is typically 25 to 35% too narrow, by our tests."], "values": {"filled_shells": {"Ta 5d": {"electrons_per_atom": 3.8, "centre_eV": -3.04, "lower_mark_eV": null, "upper_mark_eV": -0.9}, "Br 4p": {"electrons_per_atom": 5.3, "centre_eV": -3.97, "lower_mark_eV": -5.8, "upper_mark_eV": -2.1}}, "shares_within_0.3_eV_of_the_valence_band_top_percent": {"Ta 5d": 61, "Br 4p": 35, "the rest": 4}, "shares_within_0.3_eV_of_the_conduction_band_bottom_percent": {"Ta 5d": 77, "Br 4p": 18, "the rest": 6}, "shares_of_the_highest_filled_state_percent": {"Ta 5d": 61, "Br 4p": 35, "the rest": 4}, "shares_of_the_lowest_empty_state_percent": {"Ta 5d": 72, "Br 4p": 24, "the rest": 4}}, "structure": {"cell": {"a": 14.099, "b": 13.248, "c": 11.591}, "sites": [["Ta", "8f", 0, 0.1251, 0.0885], ["Ta", "16g", 0.1046, 0.0581, 0.8923], ["Br", "8d", 0.2558, 0, 0], ["Br", "8e", 0.25, 0.3572, 0.25], ["Br", "8f", 0, 0.1419, 0.7308], ["Br", "16g", 0.1247, 0.0948, 0.2472], ["Br", "16g", 0.1253, 0.2362, 0.9868]], "relaxed_in": "r²SCAN+rVV10", "starting_structure": "a measured one from the Crystallography Open Database"}, "ground_state": {"method": "r²SCAN+rVV10", "program": "our DFT code", "energy_above_hull_meV_per_atom": 0, "magnetic_order": "none"}, "notes_on_the_results": {"notes": ["Part of Ta 5d lies far down, among the s bands, which pull its lower mark down to −7.8 eV, so that isn't given as a value."]}, "run_times": {"this_property": ["Our DFT code, r²SCAN+rVV10 single point with density of states (40 atoms, 3×3×3 k-mesh, 180-point k-mesh for the density of states): 1.9 min on 16 vCPUs (AMD EPYC)."]}}